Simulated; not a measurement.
{"formula": "SrCa2IrO5", "space_group": "Immm", "property": "a calculation that gave no result", "of": {"calculation": "magnetocrystalline anisotropy", "settings": {"functional": "r2SCAN", "self-consistent": false}}, "method": {"name": "magnetocrystalline anisotropy, for the crystal as relaxed in r²SCAN", "program": "dft"}, "notes": ["The remaining notes are on the crystal's structure and ground state.", "The ground state leaves out spin–orbit coupling, which may narrow its gap.", "r²SCAN can choose the wrong magnetic order, or give one to a crystal that really has none."], "caution": "The crystal's structure or ground state is in some doubt; see the notes after the results.", "structure": {"cell": {"a": 3.746, "b": 5.716, "c": 11.318}, "sites": [["Sr", "2a", 0, 0, 0], ["Ca", "4j", 0.5, 0, 0.2855], ["Ir", "2c", 0.5, 0.5, 0], ["O", "2d", 0.5, 0, 0.5], ["O", "8l", 0, 0.2425, 0.3669]], "relaxed_in": "r²SCAN", "starting_structure": "a calculated one from the Alexandria database"}, "ground_state": {"method": "r²SCAN", "program": "dft", "energy_above_hull_meV_per_atom": 52, "magnetic_order": "antiferromagnetic"}, "notes_on_the_results": {"notes": ["The anisotropy is not settled, since second variation couldn't be solved, and self-consistent runs alone aren't made for an order of so low a symmetry. The finest k-mesh has 36 points, with a smearing of 0.05 eV.", "The remaining notes are on the crystal's structure and ground state.", "In r²SCAN, a gap as narrow as this crystal's is often half the real one, or less."]}, "run_times": {"this_calculation": ["r²SCAN single point with force-theorem magnetic anisotropy, stopped by an error (36 atoms, 36 k-points, spin-polarised): 65 s on 16 vCPUs (AMD EPYC).", "r²SCAN single point (36 atoms, 36 k-points, spin-polarised): 44 s on 16 vCPUs (AMD EPYC).", "pymatgen, Ewald sums of magnetic dipoles: 2 s on 4 vCPUs (AMD EPYC).", "Together these used 29 vCPU-minutes."]}}